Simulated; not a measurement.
{"series": "CH3C(CH3)NCCHN*, on the clean faces of conductors", "what_changes": "the face", "about": "These values are gathered from the members' own records, and the series may have further members that aren't given here. A pair of members is compared in the methods that have both. The methods disagree on it if two put it in opposite orders, each by more than any stated margin, and it's otherwise too close to tell if one is within that margin. Signs are counted likewise. A percentage is null where the mean size is within the margin. Agreement between methods doesn't show that they're right.", "quantities": [{"quantity": "the energy of 5 CH4(g) + 2 NH3(g) → CH3C(CH3)NCCHN* + 9.5 H2(g), in eV", "methods_and_checks": ["Plane-wave PAW DFT. rev-vdW-DF2 made the structures and vibrations, from starts that learned potentials proposed, and r²SCAN+rVV10, optB88-vdW and RPBE are single points on those structures. optB88-vdW is close kin to rev-vdW-DF2, so their agreement shows little, and RPBE has no dispersion, so it binds large fragments too weakly. A star marks what is adsorbed. Each fragment is alone in its cell on a clean face, where a film that grows is crowded and rough. Energies are electronic, with no zero-point energy unless they say so. Against 9 binding energies of H, O and small molecules on Ru, Rh and Ir, derived from measurements, the mean absolute error was 0.33 eV (29% of the mean size) in rev-vdW-DF2, 0.49 (43%) in r²SCAN+rVV10, 0.33 (29%) in optB88-vdW and 0.29 (25%) in RPBE. In rev-vdW-DF2, all of them were too strong. RPBE's error is mostly that of NH₃ and two alkanes, which it binds too weakly or not at all. In rev-vdW-DF2, 7 differences between them of over 0.2 eV (0.61 on average) were 25% off, and 100% had the right sign. So rev-vdW-DF2 missed our pass mark (0.2 eV and 25%, with differences under 50% off and 85% right in sign). Trends between faces are barely tested. No measured case had a halogen, a precursor or a large ligand, or was on Mo or a compound."], "members": [{"member": "CoAl(110)", "note": "It has a moment, but r²SCAN+rVV10 would make the whole slab a magnet. So that method ran without spin, and its energy includes rev-vdW-DF2's change with spin, of -0.00 eV.", "rev-vdW-DF2": 4.56, "r²SCAN+rVV10": 5.18, "optB88-vdW": 4.48, "RPBE": 6.86}, {"member": "CoSi(100)", "rev-vdW-DF2": 5.29, "r²SCAN+rVV10": 5.85, "optB88-vdW": 5.31, "RPBE": 7.77}, {"member": "CoSi₂(110)", "rev-vdW-DF2": 4.86, "r²SCAN+rVV10": 5.45, "optB88-vdW": 4.77, "RPBE": 6.98}], "agreement": {"margin": 0.05, "all methods but RPBE": {"on_each_member's_sign": {"agree": 3, "disagree": 0}, "on_each_pair's_order": {"agree": 3, "disagree": 0}}, "all methods": {"on_each_member's_sign": {"agree": 3, "disagree": 0}, "on_each_pair's_order": {"agree": 3, "disagree": 0}}, "r²SCAN+rVV10 against rev-vdW-DF2": {"on_each_member's_sign": {"agree": 3, "disagree": 0}, "on_each_pair's_order": {"agree": 3, "disagree": 0}, "mean_difference": 0.59, "mean_absolute_difference_as_percent_of_the_mean_size": 12.0, "mean_absolute_difference_in_changes_between_members_as_percent_of_their_mean_size": 8.2}, "optB88-vdW against rev-vdW-DF2": {"on_each_member's_sign": {"agree": 3, "disagree": 0}, "on_each_pair's_order": {"agree": 3, "disagree": 0}, "mean_difference": -0.05, "mean_absolute_difference_as_percent_of_the_mean_size": 1.3, "mean_absolute_difference_in_changes_between_members_as_percent_of_their_mean_size": 15.1}, "RPBE against rev-vdW-DF2": {"on_each_member's_sign": {"agree": 3, "disagree": 0}, "on_each_pair's_order": {"agree": 3, "disagree": 0}, "mean_difference": 2.3, "mean_absolute_difference_as_percent_of_the_mean_size": 46.9, "mean_absolute_difference_in_changes_between_members_as_percent_of_their_mean_size": 49.3}}}]}